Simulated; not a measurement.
{"formula": "Hf2Ta4Ge3C3", "space_group": "C2/c", "property": "Bader charges", "method": {"name": "r²SCAN, with Bader's analysis of the density", "program": "our DFT code", "known_error": "In our tests on over 100 crystals, our DFT code's and VASP's mean charges of an element differed by 0.01 e in the median, and by about 0.3 e at most, in perchlorates, where our DFT code's match a calculation with all the electrons."}, "notes": ["A Bader charge is not an oxidation state: in a salt it's usually smaller, and in an alloy it also counts how the atoms share the space.", "Our own script averages the atoms' charges, and gives any maximum of the density on a bond between two like atoms of a non-metal or metalloid to those atoms.", "Electrons between the atoms, as in an electride, count as an atom's unless the density has a maximum there.", "The values leave out spin–orbit coupling."], "values": {"mean_charges_e": {"Hf": 1.73, "Ta": 1.45, "Ge": -1.03, "C": -2.06}, "mean_basin_volumes_Å3": {"Hf": 12.5, "Ta": 13.3, "Ge": 20.3, "C": 12.0}}, "structure": {"cell": {"a": 9.693, "b": 5.596, "c": 13.331, "beta": 104.05}, "sites": [["Hf", "8f", 0.0485, 0.0818, 0.8998], ["Ta", "8f", 0.1132, 0.414, 0.0897], ["Ta", "8f", 0.2216, 0.4181, 0.4103], ["Ge", "4e", 0, 0.5594, 0.25], ["Ge", "8f", 0.1786, 0.0945, 0.2506], ["C", "4c", 0.25, 0.25, 0], ["C", "8f", 0.0835, 0.2503, 0.5]], "relaxed_in": "r²SCAN", "starting_structure": "a calculated one from the Open Quantum Materials Database"}, "ground_state": {"method": "r²SCAN", "program": "our DFT code", "energy_above_hull_meV_per_atom": 30, "magnetic_order": "none"}, "run_times": {"this_property": ["Our DFT code, r²SCAN single point with Bader charges (24 atoms, 240 k-points): 2.4 min on 16 vCPUs (Intel Xeon)."]}}